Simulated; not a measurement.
{"formula": "Mn2GaCr3S8", "space_group": "R-3m", "property": "phonon spectrum", "method": {"name": "harmonic phonons by finite displacements in r²SCAN", "program": "The DFT code for the forces and phonopy 4.13 for the interpolation, with our own scripts for the force constants and sums", "known_error": "In our tests of r²SCAN on magnetic insulators, mostly with a U, the highest optical frequency at Γ, without any longitudinal shift, was typically 1% from the measured one and at worst 35% (17 crystals), and the entropy, which lacks the spins' part, up to 22% too low (4)."}, "notes": ["The force constants are from frozen waves at 4 distinct wavevectors, on a superlattice that is at least 14 Å across.", "The LO–TO splitting is from Born charges and ε∞ found by perturbation theory with PBEsol+U, on the crystal as relaxed in PBEsol+U, with a U of 2.8 eV on Cr and 3.9 eV on Mn, so the longitudinal modes and the highest frequency are less sure than the rest.", "The optical frequencies at Γ are without the shift of the longitudinal modes.", "The sums over the modes are given whether or not the crystal survives to each temperature, and leave out anharmonicity, thermal expansion and the spins' part.", "An instability between the calculated wavevectors could be missed, as could a weak one to a uniform strain.", "The Debye temperature is that of a Debye spectrum with the same mean frequency, and can lie far from the usual one, which rests on the sound waves.", "The dispersion's lines are in the reciprocal axes of the conventional cell, and run from Γ up to the wave that doubles the primitive cell. A point with * is interpolated, which is least sure for the lowest branches, and can make a real mode imaginary. At ζ = 0 the longitudinal modes have their shift for that direction.", "Wavevectors q are in the reciprocal axes of the conventional cell.", "The remaining notes are on the crystal's structure and ground state.", "r²SCAN can choose the wrong magnetic order, or give one to a crystal that really has none."], "caution": "The crystal's structure or ground state is in some doubt; see the notes after the results.", "values": {"has_imaginary_modes": false, "highest_frequency_cm-1": 384, "optical_frequencies_at_gamma_cm-1": [105, 105, 115, 132, 135, 135, 139, 139, 139, 177, 177, 209, 209, 231, 236, 243, 243, 252, 252, 267, 280, 281, 281, 281, 281, 293, 293, 302, 312, 313, 313, 338, 338, 343, 355, 355, 356, 365, 372], "highest_longitudinal_frequency_at_gamma_cm-1": 378, "frequencies_at_zone_boundary_cm-1": {"q = (0, 0, 3/2)": [64, 64, 86, 86, 122, 132, 137, 138, 138, 168, 171, 171, 174, 176, 176, 229, 229, 231, 231, 252, 256, 256, 261, 261, 264, 280, 280, 282, 291, 291, 291, 310, 314, 314, 337, 337, 339, 349, 349, 358, 378, 384], "q = (1/2, 0, 1/2)": [66, 66, 98, 101, 107, 122, 123, 134, 140, 154, 168, 172, 185, 186, 192, 199, 214, 222, 231, 246, 248, 263, 268, 270, 271, 279, 285, 286, 289, 298, 303, 306, 307, 320, 340, 340, 340, 341, 353, 370, 373, 379], "q = (0, 1/2, 1)": [85, 86, 96, 97, 122, 133, 139, 139, 147, 157, 167, 170, 170, 177, 200, 201, 202, 228, 233, 240, 254, 256, 265, 271, 276, 276, 278, 283, 292, 297, 306, 309, 318, 327, 332, 337, 342, 343, 344, 351, 374, 379]}, "dispersion_cm-1": {"(ζ, 0, 0)": {"ζ = 0": [0, 0, 0, 105, 108, 115, 132, 135, 136, 139, 139, 139, 177, 178, 209, 209, 231, 236, 243, 243, 252, 252, 267, 280, 281, 281, 281, 282, 293, 297, 302, 312, 313, 328, 338, 338, 343, 355, 356, 365, 371, 372], "ζ = 3/4*": [62, 79, 91, 104, 119, 123, 125, 140, 142, 148, 155, 160, 178, 187, 205, 215, 219, 232, 232, 244, 250, 255, 258, 269, 277, 277, 283, 289, 290, 291, 298, 310, 311, 319, 338, 339, 340, 345, 351, 364, 371, 381], "ζ = 3/2": [85, 86, 96, 97, 122, 133, 139, 139, 147, 157, 167, 170, 170, 177, 200, 201, 202, 228, 233, 240, 254, 256, 265, 271, 276, 276, 278, 283, 292, 297, 306, 309, 318, 327, 332, 337, 342, 343, 344, 351, 374, 379]}, "(ζ, ζ, 0)": {"ζ = 0": [0, 0, 0, 105, 108, 115, 132, 135, 136, 139, 139, 139, 177, 178, 209, 209, 231, 236, 243, 243, 252, 252, 267, 280, 281, 281, 281, 282, 293, 297, 302, 312, 313, 328, 338, 338, 343, 355, 356, 365, 371, 372], "ζ = 1/3*": [76, 94, 100, 100, 120, 125, 134, 135, 140, 142, 171, 174, 183, 186, 191, 201, 216, 217, 229, 239, 252, 258, 263, 265, 274, 281, 285, 289, 293, 298, 302, 302, 319, 324, 334, 339, 339, 345, 347, 359, 375, 377], "ζ = 1/2": [85, 86, 96, 97, 122, 133, 139, 139, 147, 157, 167, 170, 170, 177, 200, 201, 202, 228, 233, 240, 254, 256, 265, 271, 276, 276, 278, 283, 292, 297, 306, 309, 318, 327, 332, 337, 342, 343, 344, 351, 374, 379]}, "(0, 0, ζ)": {"ζ = 0": [0, 0, 0, 105, 105, 116, 132, 135, 135, 139, 139, 139, 177, 177, 209, 209, 236, 243, 243, 252, 252, 258, 268, 280, 281, 281, 281, 281, 293, 293, 302, 313, 313, 317, 338, 338, 343, 355, 355, 359, 372, 378], "ζ = 3/4*": [40, 40, 89, 97, 97, 123, 127, 137, 137, 141, 151, 151, 180, 180, 217, 217, 230, 240, 240, 243, 251, 251, 266, 270, 270, 283, 285, 285, 291, 291, 297, 313, 313, 313, 338, 338, 342, 352, 352, 358, 375, 381], "ζ = 3/2": [64, 64, 86, 86, 122, 132, 137, 138, 138, 168, 171, 171, 174, 176, 176, 229, 229, 231, 231, 252, 256, 256, 261, 261, 264, 280, 280, 282, 291, 291, 291, 310, 314, 314, 337, 337, 339, 349, 349, 358, 378, 384]}}, "density_of_states": {"bin_width_cm-1": 20, "percent_of_modes": [0, 0, 1, 2, 4, 4, 8, 6, 5, 5, 5, 6, 7, 9, 11, 7, 7, 8, 6, 0]}, "mean_frequency_cm-1": 237, "mean_frequency_by_element_cm-1": {"Mn": 174, "Ga": 149, "Cr": 235, "S": 265}, "debye_temperature_of_the_mean_frequency_K": 455, "widest_gap_cm-1": 0, "zero_point_energy_meV_per_atom": 44.1, "vibrational_free_energy_meV_per_atom": {"50 K": 44, "100 K": 42, "200 K": 30, "298 K": 8, "600 K": -99, "1000 K": -300}, "vibrational_entropy_J_per_K_mol_atoms": {"50 K": 1.5, "100 K": 6.3, "200 K": 17.0, "298 K": 25.3, "600 K": 41.7, "1000 K": 54.2}, "isochoric_heat_capacity_J_per_K_mol_atoms": {"50 K": 3.6, "100 K": 11.0, "200 K": 19.4, "298 K": 22.1, "600 K": 24.2, "1000 K": 24.7}, "isochoric_specific_heat_at_298_K_J_per_g_K": 0.523, "mean_on_site_force_constant_N_per_m": {"Mn": 117, "Ga": 110, "Cr": 192, "S": 144}, "rms_displacement_along_one_axis_at_298_K_Å": {"Mn": 0.09, "Ga": 0.093, "Cr": 0.076, "S": 0.082}, "rms_displacement_along_one_axis_at_0_K_Å": {"Mn": 0.046, "Ga": 0.044, "Cr": 0.041, "S": 0.048}, "rms_displacement_by_axis_at_298_K_Å": {"Mn": {"c": 0.09, "perpendicular to c": 0.089}, "Ga": {"c": 0.082, "perpendicular to c": 0.098}, "Cr": {"c": 0.077, "perpendicular to c": 0.076}, "S": {"c": 0.082, "perpendicular to c": 0.083}}}, "structure": {"cell": {"a": 7.166, "c": 17.578}, "sites": [["Mn", "6c", 0, 0, 0.3752], ["Ga", "3a", 0, 0, 0], ["Cr", "9d", 0.5, 0, 0.5], ["S", "6c", 0, 0, 0.2384], ["S", "18h", 0.1532, 0.8468, 0.088]], "relaxed_in": "r²SCAN", "starting_structure": "a calculated one from the Materials Project"}, "ground_state": {"method": "r²SCAN", "program": "dft", "energy_above_hull_meV_per_atom": 22, "magnetic_order": "antiferromagnetic"}, "notes_on_the_results": {"notes": ["The zone's boundary is listed only where a wave doubles the cell. The softest mode there has 46% of its kinetic energy on S, 38% on Cr and 16% on Mn, and moves the atoms mostly perpendicular to c.", "The spectrum has no gap wider than 6 cm⁻¹.", "The forces are those of its calculated antiferromagnetic order at 0 K.", "The remaining notes are on the crystal's structure and ground state.", "Without a U, the gap in r²SCAN of a compound with moments on an open d shell can be several times too narrow."]}, "run_times": {"this_property": ["r²SCAN single point, 48 runs (spin-polarised): from 15 s to 90 s (both of those: 28 atoms, 64 k-points) on 16 vCPUs (AMD EPYC), summing to 46 min.", "PBEsol+U single point (28 atoms, 25 k-points, spin-polarised): 11 s on 4 vCPUs (AMD EPYC).", "PBEsol+U single point (28 atoms, 108 k-points, spin-polarised): 12 s on 16 vCPUs (AMD EPYC).", "PBEsol+U relaxation (28 atoms, 25 k-points, spin-polarised, 5 steps): 14 s on 16 vCPUs (AMD EPYC).", "PBEsol+U single point with band energies, 2 runs (28 atoms, 108 k-points, spin-polarised): 15 s (bands at 3 k-points) and 28 s (bands at 26 k-points) on 16 vCPUs (AMD EPYC).", "PBEsol+U DFPT permittivity and Born charges with their ground state (28 atoms, 49 k-points, further k-points of its own for the field's response, spin-polarised): 92 s on 16 vCPUs (AMD EPYC).", "phonopy, phonon spectrum and thermal properties from given force constants (14 atoms): 7 s on 4 vCPUs (Intel Xeon).", "phonopy, phonon density of states from given force constants (14 atoms): 4 s on 4 vCPUs (Intel Xeon).", "phonopy, phonon dispersion from given force constants (14 atoms): 1 s on 4 vCPUs (Intel Xeon).", "Together these used 13 vCPU-hours."]}}